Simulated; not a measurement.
{"formula": "MnMoO4", "space_group": "P2/c", "property": "band gap and magnetic moments under pressure", "method": {"name": "r²SCAN+U (U = 1.7 eV on Mn and 2.7 eV on Mo), from cells of slightly less and more volume with the shape and atoms relaxed, at 0 K", "program": "dft", "known_error": "In our tests of r²SCAN on nine mostly stiff crystals without moments, the gap's dE/d ln V was on average 1.0 eV from the measured one and its dE/dP 7 meV per GPa, though a soft crystal's error per GPa can be many times that, and those tests say nothing of a magnet's slopes."}, "notes": ["The remaining notes are on the crystal's structure and ground state.", "In our tests on oxides of divalent Mn or Ni, the gap in r²SCAN with a U was mostly too narrow, by up to 1.8 eV.", "r²SCAN+U can choose the wrong magnetic order, or give one to a crystal that really has none."], "values": {"gap_slope_with_pressure_meV_per_GPa": -35.7, "gap_slope_with_log_volume_eV": 4.54, "least_direct_gap_slope_with_log_volume_eV": 5.18, "log_moment_slope_with_log_volume": 0.11, "hydrostatic_bulk_modulus_GPa": 127}, "structure": {"cell": {"a": 4.803, "b": 5.765, "c": 4.958, "beta": 90.62}, "sites": [["Mn", "2e", 0, 0.1867, 0.25], ["Mo", "2f", 0.5, 0.6864, 0.25], ["O", "4g", 0.248, 0.1242, 0.6015], ["O", "4g", 0.2874, 0.3966, 0.0542]], "relaxed_in": "r²SCAN+U (U = 1.7 eV on Mn and 2.7 eV on Mo)", "starting_structure": "a calculated one from the Materials Project"}, "ground_state": {"method": "r²SCAN+U", "program": "dft", "energy_above_hull_meV_per_atom": 0, "band_gap_eV": 1.8, "magnetic_order": "antiferromagnetic"}, "notes_on_the_results": {"notes": ["With 2% less and more volume (steps of 0.02 in ln V), and the shape and atoms relaxed, in the same magnetic order, the pressure changes by +2.69 and −2.40 GPa, which is a bulk modulus of 127 GPa. Each 1% of volume changes a by 0.33%, b by 0.48% and c by 0.19%, and the angles too.", "The r²SCAN+U gap changes by −89 meV when squeezed and by +93 meV when stretched, so dE/d ln V is 4.54 eV and dE/dP is −35.7 meV per GPa.", "The least direct gap changes by −103 meV when squeezed and by +104 meV when stretched, so its dE/d ln V is 5.18 eV and its dE/dP is −40.7 meV per GPa.", "The integral of the spin density's size, which is 0.81 μB per atom, changes by −0.22% when squeezed and by +0.20% when stretched, so d ln m/d ln V is 0.11."]}, "run_times": {"this_property": ["r²SCAN+U relaxation in a fixed cell, 7 runs (24 atoms, 144 k-points, spin-polarised): from 34 s (2 steps) to 63 s (5 steps) on 16 vCPUs (AMD EPYC), summing to 5.9 min.", "r²SCAN+U single point with band energies, 3 runs (24 atoms, 144 k-points, bands at 45 k-points, spin-polarised): 24 to 27 s each on 16 vCPUs (AMD EPYC), summing to 77 s.", "Together these used 1.9 vCPU-hours."]}}